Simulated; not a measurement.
{"kind": "the pinning of a ferroelectric domain wall by a point defect", "material": "GaN", "phase": "wurtzite (P6₃mc), whose non-polar parent has flat hexagonal layers. That phase is assumed, and needn't be the stable one, nor switch in practice", "condition": "on its own relaxed lattice", "wall": "180° wall on (21-30), an IDB* with a kink every 2½ cells, whose step moves those kinks", "defect": "Sc in place of Ga paired with Sc in place of Ga, neutral", "site": "at (0.333, 0.667, 0) and (−0.333, 0.333, −0.5) of the non-polar parent's cell", "method": "Plane-wave PAW DFT at 0 K, with no applied field and no zero-point energy, in our DFT code, whose builds are named with the runs below. The main method is r²SCAN+rVV10, on whose forces the structures were relaxed. The periodic cell has 216 sites and two walls, and is 28 Å long. Its vectors are held at the clean cell's, midway through a step. The defect repeats every 8.4 Å along the wall, one to 87 Å², and every energy is for that area. One wall was put at 8 places, 1.0 Å apart. At each, the defect began on its own site, wherever the switching had carried that, and its diffusion wasn't searched. Deep in a domain the defect lies 8.8 Å or more from either wall. Each time DFT relaxed it, the learned potential PET-MAD then relaxed 11 shaken copies, and DFT tried the lowest other forms that it found, and those from the wall's other places, if any. A wall's stated distance leaves out any slide or lean of under a fifth of a step. At its lowest place, the host's moves and any empty site count from a clean cell whose wall lies only about there, which can shift them by 0.1 Å or more. A climbing elastic band joins each place to the next. It began on the clean wall's path, and on another too where PET-MAD found a lower one from other orders of the moving rows. The values in r²SCAN, PBEsol, LDA and HSE06 are single points on the main method's structures, stretched to each one's own lattice, which tend to agree better than separate relaxations would. Our DFT code's energies are on a shifted 2×2×1 k-mesh, at a cutoff of 540 eV (510 in HSE06). Its search for lower electronic states was on for each of those points, which were closed shells, without spin.", "numerical_checks": "For 55 cases in AlN, GaN and ZnO, a cell of 1.5 or 2 times the area, with longer columns, changed 54 bindings by 0.012 eV on average (7% of their mean size, and 0.15 eV at most, though some under 0.04 eV rose by half or more), and one by 0.22 eV, or 46% (GaN's N vacancy with a charge of +3, which took another form in the wider cell). But the barrier through the defect, less the clean wall's, fell in 46 of the 47 that have one, on average by about 100% of its mean size, and in nine enough to change its sign. For three defects in PbTiO₃, at 2.25 times the area, those two changes were 27% and 87%. For six at HfO₂'s Pbca wall, at twice the area, they were 7% and 104%, and for a charged vacancy the second changed sign. At another of HfO₂'s (010) walls three bindings fell by 8 to 38%, most for a charged vacancy that had held the wall partway through a step. So barriers, and such bindings, hold only for the cell that is named. Other walls of fluorites, and the niobates, hadn't been compared so. In 16 cases VASP's bindings on the same structures differed by 4% on average. Three times as many shaken copies changed none of 15 defects in AlN, HfO₂ and PbTiO₃ by over 1 meV, but shakes can miss a lower form altogether. Only fluorites can have had such starts, and the method says if they did. ", "series": ["The 180° wall on (21-30), an IDB* with a kink every 2½ cells, whose step moves those kinks, in GaN, on its own relaxed lattice, with a defect at (0.333, 0.667, 0) and (−0.333, 0.333, −0.5) of the non-polar parent's cell, in a supercell of 216 sites, changing the defect"], "lab_check": "No measured barrier or binding energy was found, nor any directly measured wall energy, so those are unchecked. The main method met five of six marks on walls' structure and gap, which were set beforehand. At GaN's (10-10) wall one domain's Ga layers lie 7.5 pm along c from the other's N layers, against a measured 8 ± 1 (7% less), and the wall expands by 4.7 pm, against 0 ± 4, which is the miss (1.7% of the planes' spacing; Labat et al., doi:10.1021/acsnano.5b03857). That plane is lower than (11-20), as is seen. The gap there is unchanged within 0.4%, where luminescence suggests a fall of 0.55% (arXiv:1607.04036). That met its mark only barely, so small changes of a gap shouldn't be trusted. In GaN with 31% Sc, the steps between facing columns are 2% larger for the metals, and 15% smaller for N, than those imaged in a film that its authors modelled at that share (arXiv:2312.08645).", "frame": "The wall lies in the xy plane, with the domain A above it and B below, and a step moves it upwards, so that B grows. From the non-polar parent, A's cations are shifted against its anions towards +x, and B's towards −x, and at a 90° wall both towards +z as well. A row is a line of atoms along x.", "meanings": "The binding energy is how far the lowest of the wall's places lies below the defect deep in the domain that it prefers. It's about zero or negative for a defect that repels the wall. The highest climb is the largest rise from any place to a later one as the wall passes, where steps beyond those calculated are taken to have the clean barrier.", "binding_energy_eV": {"r²SCAN+rVV10": 0.23, "r²SCAN": 0.212, "PBEsol": 0.222, "LDA": 0.254, "HSE06": 0.206}, "energy_deep_in_B_less_that_deep_in_A_eV": {"r²SCAN+rVV10": 0.0, "r²SCAN": 0.0, "PBEsol": 0.0, "LDA": 0.0, "HSE06": 0.0}, "clean_wall's_barrier_eV": {"r²SCAN+rVV10": 1.138, "r²SCAN": 1.135, "PBEsol": 1.095, "LDA": 1.146, "HSE06": 1.137}, "highest_climb_to_pass_the_defect_upwards_and_downwards_eV": {"r²SCAN+rVV10": [1.415, 1.412], "r²SCAN": [1.393, 1.389], "PBEsol": [1.353, 1.351], "LDA": [1.442, 1.44], "HSE06": [1.389, 1.384]}, "agreement": "The methods agree on the sign of the defect's binding energy to the wall, and span 19% of the largest value. The methods agree on the sign of the highest climb to pass the defect, in the harder direction, less the clean wall's barrier, and span 15% of the largest value.", "as_the_wall_passes": {"states": ["defect deep in A", "wall 3.6 Å below the pair's middle", "top of band 1", "wall 2.6 Å below the pair's middle", "top of band 2", "wall 1.6 Å below the pair's middle", "top of band 3", "wall 0.5 Å below the pair's middle", "top of band 4", "wall 0.5 Å above the pair's middle", "top of band 5", "wall 1.6 Å above the pair's middle", "top of band 6", "wall 2.6 Å above the pair's middle", "top of band 7", "wall 3.6 Å above the pair's middle", "defect deep in B"], "energies_eV": {"r²SCAN+rVV10": [0.0, 0.018, 1.182, 0.001, 1.009, -0.178, 0.713, -0.229, 0.884, -0.23, 0.7, -0.178, 1.009, 0.001, 1.185, 0.018, 0.0], "r²SCAN": [0.0, 0.017, 1.177, 0.002, 1.013, -0.167, 0.736, -0.212, 0.898, -0.212, 0.717, -0.167, 1.013, 0.002, 1.181, 0.017, 0.0], "PBEsol": [0.0, 0.013, 1.129, -0.003, 0.957, -0.173, 0.681, -0.222, 0.853, -0.222, 0.678, -0.173, 0.957, -0.003, 1.131, 0.013, 0.0], "LDA": [0.0, 0.016, 1.186, 0.0, 0.997, -0.19, 0.684, -0.254, 0.869, -0.254, 0.695, -0.189, 0.997, 0.0, 1.188, 0.017, 0.0], "HSE06": [0.0, 0.016, 1.178, 0.002, 1.02, -0.163, 0.749, -0.206, 0.907, -0.206, 0.727, -0.163, 1.02, 0.002, 1.183, 0.015, 0.0]}}, "in_r²SCAN+rVV10": {"clean_wall_energy_mJ_per_m2": 390, "single_domain": {"lattice_Å": {"a": 3.177, "c": 5.174}, "change_of_polarisation_as_the_wall_passes_by_Berry_phases_µC_per_cm2": 268.4}, "deep_in_A": {"Sc in place of Ga": {"distances_to_the_nearest_counter_ions_Å": [2.05, 2.06, 2.06, 2.07, 3.21], "Bader_charge": 1.89}, "the second Sc in place of Ga": {"distances_to_the_nearest_counter_ions_Å": [2.05, 2.05, 2.06, 2.07, 3.06], "Bader_charge": 1.89}, "from_the_first_part_to_the_second_Å": [-2.67, -0.6, -1.78], "furthest_move_of_a_host_atom": "N, by 0.16 Å"}, "deep_in_B": {"Sc in place of Ga": {"distances_to_the_nearest_counter_ions_Å": [2.05, 2.05, 2.06, 2.07, 3.06], "Bader_charge": 1.89}, "the second Sc in place of Ga": {"distances_to_the_nearest_counter_ions_Å": [2.05, 2.06, 2.06, 2.07, 3.21], "Bader_charge": 1.89}, "from_the_first_part_to_the_second_Å": [-2.67, -0.6, -1.78], "furthest_move_of_a_host_atom": "N, by 0.16 Å"}, "at_the_lowest_of_the_wall's_places": {"Sc in place of Ga": {"distances_to_the_nearest_counter_ions_Å": [2.02, 2.05, 2.06, 2.1, 3.02], "Bader_charge": 1.89}, "the second Sc in place of Ga": {"distances_to_the_nearest_counter_ions_Å": [2.04, 2.05, 2.06, 2.1, 3.02], "Bader_charge": 1.89}, "from_the_first_part_to_the_second_Å": [-3.05, -0.6, -1.84], "furthest_move_of_a_host_atom": "N, by 0.16 Å"}}, "from_the_last_filled_level_to_the_first_empty_one_on_the_k-mesh_deep_in_A_deep_in_B_and_at_the_lowest_place_eV": {"r²SCAN+rVV10": [3.43, 3.43, 3.42], "HSE06": [4.27, 4.27, 4.25], "with_the_walls_and_no_defect": {"r²SCAN+rVV10": 3.39, "HSE06": 4.23}}, "structure_in_r²SCAN+rVV10": {"about": "The atoms within 3.9 Å of the first-named part of the defect at the lowest of the wall's places, in Å from it.", "atoms": ["Sc 0.000 0.000 0.000", "N -0.516 1.916 0.390", "N -0.546 -1.290 1.499", "N -0.033 -0.628 -1.961", "N 2.098 -0.015 -0.021", "Ga 1.986 -0.613 -1.866", "N -3.022 0.020 0.119", "Ga -2.482 1.824 0.410", "Ga -2.469 -1.244 1.456", "Ga 0.143 2.418 2.103", "Ga 0.112 -3.027 1.092", "Ga 0.137 -0.619 3.165", "Ga 2.699 1.759 0.351", "Ga 2.721 -1.213 1.357", "Ga -0.592 3.070 -1.146", "Ga -0.582 -2.449 -2.207", "Ga -0.583 0.639 -3.292", "Sc -3.049 -0.598 -1.843", "N 0.050 -3.577 -0.785", "N -0.506 1.190 3.470", "N 0.051 2.420 -2.859", "N 2.086 -0.608 3.108", "N 2.086 2.397 2.072", "N 2.095 -3.006 1.054"]}, "run_times": ["r²SCAN+rVV10 relaxation of the unit cell in our DFT code, with starts or steps proposed by the learned potential PET-MAD, and its Berry phases (4 atoms): 25 s on 8 vCPUs (AMD EPYC).", "r²SCAN+rVV10 relaxations and elastic bands of a clean wall in our DFT code, with starts or steps proposed by the learned potential PET-MAD (108 atoms): 1,706 s on 8 vCPUs (AMD EPYC).", "r²SCAN+rVV10 single points in our DFT code, with a search for lower electronic states (108 atoms): 219 s on 8 vCPUs (AMD EPYC).", "r²SCAN+rVV10 relaxations and elastic bands of the clean wall in the defect's cell, in our DFT code, with starts or steps proposed by the learned potential PET-MAD (216 atoms): 3,558 s on 32 vCPUs (AMD EPYC).", "r²SCAN+rVV10 relaxations of the defect with the wall at one place, in our DFT code, with starts or steps proposed by the learned potential PET-MAD, 10 runs (216 atoms): 199 to 348 s each on 16 vCPUs (AMD EPYC, Intel Xeon).", "r²SCAN+rVV10 relaxations in our DFT code, where the defect's forms at the wall's places differed, from each other's (216 atoms): 138 s on 16 vCPUs (Intel Xeon).", "r²SCAN+rVV10 elastic bands of one step of the wall, in our DFT code, with starts or steps proposed by the learned potential PET-MAD, 7 runs (216 atoms): 1,276 to 2,374 s each on 16 vCPUs (AMD EPYC, Intel Xeon).", "r²SCAN+rVV10 single points in our DFT code, with a search for lower electronic states, 2 runs (216 atoms): 608 to 3,319 s each on 16 vCPUs (AMD EPYC).", "r²SCAN relaxation of the unit cell in our DFT code, with starts or steps proposed by the learned potential PET-MAD, and its Berry phases (4 atoms): 25 s on 8 vCPUs (AMD EPYC).", "r²SCAN single points in our DFT code, with a search for lower electronic states, 2 runs (216 atoms): 405 to 3,919 s each on 16 vCPUs (AMD EPYC).", "PBEsol relaxation of the unit cell in our DFT code, with starts or steps proposed by the learned potential PET-MAD, and its Berry phases (4 atoms): 22 s on 8 vCPUs (AMD EPYC).", "PBEsol single points in our DFT code, with a search for lower electronic states, 2 runs (216 atoms): 394 to 1,171 s each on 16 vCPUs (AMD EPYC).", "LDA relaxation of the unit cell in our DFT code, with starts or steps proposed by the learned potential PET-MAD, and its Berry phases (4 atoms): 28 s on 8 vCPUs (AMD EPYC).", "LDA single points in our DFT code, with a search for lower electronic states, 2 runs (216 atoms): 319 to 1,057 s each on 16 vCPUs (AMD EPYC).", "HSE06 relaxation of the unit cell in our DFT code, with starts or steps proposed by the learned potential PET-MAD (4 atoms): 28 s on 8 vCPUs (AMD EPYC).", "HSE06 single points in our DFT code, with a search for lower electronic states, 2 runs (216 atoms): 190 to 353 s each on one H200."]}